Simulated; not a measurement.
{"property": "hyperfine couplings of a paramagnetic defect, as ESR and ENDOR would see them", "host": "monoclinic ZrO₂", "formula": "ZrO2", "defect": "Cl on a site of O next to an interstitial F", "symbol": "Cl_O–F_i", "charge": 1, "spin_S": "1/2", "lies_on": "site 2 of O's 2 kinds (3 Zr at a mean 2.09 Å in the crystal)", "method": "Every coupling is calculated by DFT, and not measured, in the plane-wave PAW program VASP 6.6.1 (a patched build), with the tensors as in Szász, Hornos, Marsman and Gali (Phys. Rev. B 88, 075202). Each is under its method's name: the screened hybrid HSE06; DD-PBE0, an unscreened hybrid with a share of 1/ε∞ = 0.206 of exact exchange (with ε∞ from r²SCAN in our DFT code); the meta-GGA r²SCAN; or the GGA PBEsol. With less exact exchange a trapped carrier tends to spread further. The cell has 144 sites, on r²SCAN's lattice from our DFT code, with the Γ point alone, a cutoff of 400 eV and the PAW files Cl_GW, F, O and Zr_sv_GW. The starting structure and the spin came from an earlier search over sites, shapes and spins, in r²SCAN and HSE06 in our DFT code. HSE06 relaxed it at that spin, aiming at forces under 0.05 eV/Å. Each method was then made self-consistent at that one structure and spin, from HSE06's orbitals. The contact term includes VASP's perturbative term for the core's polarisation at F and O, which VASP finds with a GGA's potential in every method. It leaves out the frozen core's polarisation at Cl and Zr. The calculation is scalar-relativistic, with no spin–orbit coupling, and so has no g shift and no orbital term. It has no vibrations either. Nuclear spins, moments and abundances are from EasySpin's table, after Stone (IAEA INDC(NDS)-0658 and 0650).", "lab_check": "For nuclei other than transition-metal guests' own, the method passed its check against 73 measured couplings of 45 centres: HSE06's median error in a coupling's size was 7%, with 65 within 30%. DD-PBE0's was 7%, r²SCAN's 10% and PBEsol's 19%. HSE06's median error in 16 measured quadrupole couplings' sizes was 8%, and 58 of 71 centres had the point group of their source's model. Signs weren't checked, and many of the measured values were read from abstracts or from others' tables. Another 8 measured centres have no finished calculation.", "known_error": "In tests in HSE06 on a few centres, the largest coupling of the atom with the most spin changed by up to 7% in a cell twice as large (5 centres, in SiC, AlN, Si₃N₄ and HfO₂), by up to 3% with a higher cutoff and finer grids (9 centres), and by under 1% when relaxed further (10). In the first two of those tests, weaker couplings changed by up to 11% and 6%. All of those were at the Γ point. For five more centres in smaller cells of InGaZnO₄, In₂O₃ and ZnO, three of them at a mean-value point, the higher cutoff and finer grids changed none by over 4%. In narrower gaps the spin reaches further, and the errors are larger: for Se⁺ in Si, in PBEsol, 512 sites on a mesh changed the nearest Si's coupling by about 20%, and a weaker one by over a factor of two. Each PAW file was tested on a few small radicals or free ions, against all-electron X2C in PySCF in the same functional, with the coupling's operator by our own code. Each isotope below has VASP's error in a for the worst test with s-like spin, and for the worst with pure p or d spin, whose a comes from polarisation alone, where there was such a test. Those errors are percentages of the all-electron HSE06 value, and a positive one lies on the side away from zero. With p or d spin, much of r²SCAN's and PBEsol's difference from HSE06 in a is this error in the core's treatment, so b and the atoms' spins compare the functionals more fairly. The field gradients weren't tested in that way. Quadrupole couplings of B, Zn, Ga, Ge and In may be somewhat off. Searching 61 defects again, with three times the random moves, found a lower state at 7 of their 183 stable charges (4%).", "definitions": "Couplings are for H = S·A·I, with the state's whole spin S, and include the sign of the isotope's magnetic moment. The isotropic part a is the contact term. The axial part b is half of the dipolar principal value of largest size, so an axial tensor has a + 2b along its axis and a − b across it. At g = 2, 28.0 MHz splits a line by 1 mT. Vzz is the electric field gradient's principal value of largest size, and η is |Vxx − Vyy|/|Vzz|. In the methods other than HSE06, b and Vzz are from the principal values whose axes lie nearest to HSE06's. An atom's spin is the net spin, in electrons, of all the space that is nearer to it than to any other atom, so a vacancy's is shared among its neighbours. The parts by angular momentum are those within its PAW sphere, which misses much of a diffuse orbital and can take in some of a neighbour's. Places are in Å from the defect's middle. They and the axes are in the Cartesian frame of the primitive cell below. A small v is a vacancy.", "notes": ["In the search this charge was never the lowest, at any Fermi level in the gap, so it would be seen only out of equilibrium, as after light or irradiation.", "A small a of Zr is rough, and wasn't used in finding the point group. The couplings were calculated with VASP's fine grid doubled. "], "structure_in_HSE06": {"in_words": "One Cl lies between the sites, with 5 O at 2.21 to 2.73 Å, 4 Zr at 2.47 to 2.92 Å and 1 F at 2.49 Å. One F lies 0.98 Å from a 3-fold site of O, with 4 Zr at 2.19 to 2.83 Å, 5 O at 2.40 to 2.75 Å and 1 Cl at 2.49 Å. Those two atoms are 2.49 Å apart.", "atoms_as_element_x_y_z_spin": ["Cl 0.35 0.92 -0.77 0.24", "F -0.35 -0.92 0.77 0.01", "Zr 1.26 -1.77 -0.45 0.01", "O -0.72 2.83 -0.46 0.67", "O -0.45 -0.86 3.17 0.00", "Zr 0.80 0.51 2.35 0.00", "Zr -1.95 0.90 0.14 -0.01", "O -0.43 -2.89 -0.79 0.00", "O 2.48 2.06 -1.65 0.00", "O -2.87 -0.57 1.32 0.00", "O 0.55 -1.14 -2.39 0.04", "O 2.22 -0.58 1.24 0.00", "Zr 1.67 0.53 -3.03 0.00", "O 1.96 2.15 1.05 0.00", "O -0.04 1.70 -3.36 0.00", "O -0.93 1.53 1.88 0.00", "Zr -2.07 -2.08 2.70 0.00", "Zr 1.30 3.65 -0.35 -0.01", "O -2.37 -0.57 -1.31 0.00", "O 2.82 -0.55 -1.37 0.01", "O -0.89 -3.56 1.93 0.00"]}, "spin_on_all_atoms_by_element": {"HSE06": {"Cl": 0.24, "F": 0.01, "O": 0.77, "Zr": -0.02}, "DD-PBE0": {"Cl": 0.25, "F": 0.01, "O": 0.76, "Zr": -0.02}, "r²SCAN": {"Cl": 0.25, "F": 0.01, "O": 0.76, "Zr": -0.02}, "PBEsol": {"Cl": 0.27, "F": 0.01, "O": 0.73, "Zr": -0.01}}, "isotopes": {"³⁵Cl": {"I": "3/2", "γ/2π_MHz/T": 4.177, "Q_barn": -0.0817, "natural_abundance_percent": 75.78, "tests_on_radicals": {"with s-like spin": {"all_electron_a_in_HSE06_MHz": 75.1, "VASP's_error_percent": {"HSE06": 2, "r²SCAN": -10, "PBEsol": 9}}, "with pure p spin": {"all_electron_a_in_HSE06_MHz": -17.0, "VASP's_error_percent": {"HSE06": -28, "r²SCAN": 82, "PBEsol": -97}}, "VASP's_error_in_b_in_HSE06_percent": 0}}, "¹⁹F": {"I": "1/2", "γ/2π_MHz/T": 40.078, "natural_abundance_percent": 100.0, "tests_on_radicals": {"with s-like spin": {"all_electron_a_in_HSE06_MHz": 999, "VASP's_error_percent": {"HSE06": -1, "r²SCAN": 7, "PBEsol": 0}}, "with pure p spin": {"all_electron_a_in_HSE06_MHz": 153, "VASP's_error_percent": {"HSE06": 32, "r²SCAN": 205, "PBEsol": 59}}, "VASP's_error_in_b_in_HSE06_percent": 1}}, "¹⁷O": {"I": "5/2", "γ/2π_MHz/T": -5.774, "Q_barn": -0.0256, "natural_abundance_percent": 0.038, "tests_on_radicals": {"with s-like spin": {"all_electron_a_in_HSE06_MHz": -275, "VASP's_error_percent": {"HSE06": 3, "r²SCAN": 15, "PBEsol": 6}}, "with pure p spin": {"all_electron_a_in_HSE06_MHz": -58.8, "VASP's_error_percent": {"HSE06": 5, "r²SCAN": 69, "PBEsol": 19}}, "VASP's_error_in_b_in_HSE06_percent": 2}}, "⁹¹Zr": {"I": "5/2", "γ/2π_MHz/T": -3.975, "Q_barn": -0.176, "natural_abundance_percent": 11.22, "tests_on_radicals": {"with pure d spin": {"all_electron_a_in_HSE06_MHz": 241, "VASP's_error_percent": {"HSE06": 16, "r²SCAN": 58}}, "with s-like spin": {"all_electron_a_in_HSE06_MHz": -255, "VASP's_error_percent": {"HSE06": -12, "r²SCAN": -9, "PBEsol": -10}}, "VASP's_error_in_b_in_HSE06_percent": 0}}}, "about_the_shells": "No symmetry was imposed on the runs. The approximate point group has those of the crystal's operations that keep the nearby atoms within 0.07 Å (0.2 Å in a flexible network, if its bonds match), and the main spins and their couplings within 15%, in HSE06 or on a mesh if one was run. Spins and tensors are averaged over it, since the supercell and its k-point often have less symmetry than the defect. Where they split like nuclei by more than that, the group found is too low. A shell is the nuclei of one element that lie about as far from the defect's middle and whose principal values match within about 5% of the largest, by symmetry or by chance. Its values are their mean, and its place, neighbours and axis are those of one of them. Only the defect's own atoms, those with the most spin and the most strongly coupled are given, and none that lies nearly as close to the defect's image in the next cell. The values are for one frozen structure, whose spin can be gathered on fewer atoms than ESR finds. A real centre that hops or tunnels between like distortions shows their average, and one on another of the host's sites may differ.", "approximate_point_group": "C1", "shells": [{"nucleus": "³⁵Cl", "count": 1, "role": "the defect's own", "place_Å": "0.35 0.92 -0.77", "from_the_nearest_atom_with_the_most_spin_Å": 2.21, "neighbours": "1 O at 2.21 Å, 4 Zr at 2.47 to 2.92 Å and 1 F at 2.49 Å", "spin_on_each_atom": {"HSE06": 0.242, "DD-PBE0": 0.248, "r²SCAN": 0.249, "PBEsol": 0.268}, "spin_in_its_sphere_in_HSE06": {"s": 0.013, "p": 0.197, "d": 0.005}, "isotropic_a_MHz": {"HSE06": 89.7, "DD-PBE0": 85.8, "r²SCAN": 93.5, "PBEsol": 73.6}, "axial_b_MHz": {"HSE06": 48.8, "DD-PBE0": 49.9, "r²SCAN": 49.4, "PBEsol": 53.3}, "principal_values_in_HSE06_MHz": [187, 41.1, 40.6], "axis_of_b_in_HSE06": "-0.30 0.95 0.12", "quadrupole_coupling_eQVzz/h_MHz": {"HSE06": -26.9, "DD-PBE0": -27.5, "r²SCAN": -26.7, "PBEsol": -29.5}, "η_in_HSE06": 0.53}, {"nucleus": "¹⁹F", "count": 1, "role": "the defect's own", "place_Å": "-0.35 -0.92 0.77", "from_the_nearest_atom_with_the_most_spin_Å": 3.96, "neighbours": "3 Zr at 2.19 to 2.50 Å, 1 O at 2.40 Å and 1 Cl at 2.49 Å", "spin_on_each_atom": {"HSE06": 0.006, "DD-PBE0": 0.007, "r²SCAN": 0.008, "PBEsol": 0.011}, "spin_in_its_sphere_in_HSE06": {"p": 0.004}, "isotropic_a_MHz": {"HSE06": 6.9, "DD-PBE0": 7.29, "r²SCAN": 10.1, "PBEsol": 8.12}, "core's_part_of_a_in_HSE06_MHz": -6.86, "axial_b_MHz": {"HSE06": 11.5, "DD-PBE0": 12.5, "r²SCAN": 14.8, "PBEsol": 19.8}, "principal_values_in_HSE06_MHz": [29.9, -4.9, -4.32], "axis_of_b_in_HSE06": "-0.43 -0.42 0.80"}, {"nucleus": "¹⁷O", "count": 1, "role": "the one with the most spin in HSE06", "place_Å": "-0.72 2.83 -0.46", "neighbours": "3 Zr at 2.18 to 2.37 Å and 1 Cl at 2.21 Å", "spin_on_each_atom": {"HSE06": 0.667, "DD-PBE0": 0.65, "r²SCAN": 0.621, "PBEsol": 0.535}, "spin_in_its_sphere_in_HSE06": {"s": 0.011, "p": 0.571}, "isotropic_a_MHz": {"HSE06": -54.2, "DD-PBE0": -49.5, "r²SCAN": -89.6, "PBEsol": -33.2}, "core's_part_of_a_in_HSE06_MHz": 93.4, "axial_b_MHz": {"HSE06": -107, "DD-PBE0": -105, "r²SCAN": -101, "PBEsol": -84.2}, "principal_values_in_HSE06_MHz": [-268, 53.3, 52.4], "axis_of_b_in_HSE06": "-0.49 0.85 0.19", "quadrupole_coupling_eQVzz/h_MHz": {"HSE06": -10.3, "DD-PBE0": -10.0, "r²SCAN": -9.41, "PBEsol": -7.48}, "η_in_HSE06": 0.18}, {"nucleus": "¹⁷O", "count": 1, "place_Å": "0.55 -1.14 -2.39", "from_the_nearest_atom_with_the_most_spin_Å": 4.6, "neighbours": "3 Zr at 2.05 to 2.16 Å", "spin_on_each_atom": {"HSE06": 0.037, "DD-PBE0": 0.04, "r²SCAN": 0.051, "PBEsol": 0.071}, "spin_in_its_sphere_in_HSE06": {"s": 0.001, "p": 0.031}, "isotropic_a_MHz": {"HSE06": -6.64, "DD-PBE0": -6.48, "r²SCAN": -9.58, "PBEsol": -5.55}, "core's_part_of_a_in_HSE06_MHz": 5.24, "axial_b_MHz": {"HSE06": -6.2, "DD-PBE0": -6.74, "r²SCAN": -8.36, "PBEsol": -11.0}, "principal_values_in_HSE06_MHz": [-19.0, -0.47, -0.42], "axis_of_b_in_HSE06": "-0.18 0.73 0.66", "quadrupole_coupling_eQVzz/h_MHz": {"HSE06": -1.0, "DD-PBE0": -0.94, "r²SCAN": -0.79, "PBEsol": -0.54}, "η_in_HSE06": 0.63}, {"nucleus": "¹⁷O", "count": 1, "place_Å": "-2.36 4.71 -1.37", "from_the_nearest_atom_with_the_most_spin_Å": 2.66, "neighbours": "4 Zr at 2.17 to 2.26 Å", "spin_on_each_atom": {"HSE06": 0.022, "DD-PBE0": 0.023, "r²SCAN": 0.026, "PBEsol": 0.029}, "spin_in_its_sphere_in_HSE06": {"s": 0.001, "p": 0.02}, "isotropic_a_MHz": {"HSE06": -8.01, "DD-PBE0": -7.78, "r²SCAN": -9.34, "PBEsol": -6.9}, "core's_part_of_a_in_HSE06_MHz": 3.2, "axial_b_MHz": {"HSE06": -4.13, "DD-PBE0": -4.23, "r²SCAN": -4.69, "PBEsol": -4.73}, "principal_values_in_HSE06_MHz": [-16.3, -3.89, -3.85], "axis_of_b_in_HSE06": "-0.59 0.70 -0.40", "quadrupole_coupling_eQVzz/h_MHz": {"HSE06": -0.8, "DD-PBE0": -0.8, "r²SCAN": -0.8, "PBEsol": -0.8}, "η_in_HSE06": 0.66}, {"nucleus": "¹⁷O", "count": 1, "place_Å": "0.09 5.15 0.33", "from_the_nearest_atom_with_the_most_spin_Å": 2.57, "neighbours": "3 Zr at 2.04 to 2.14 Å", "spin_on_each_atom": {"HSE06": 0.021, "DD-PBE0": 0.022, "r²SCAN": 0.025, "PBEsol": 0.028}, "spin_in_its_sphere_in_HSE06": {"s": 0.001, "p": 0.019}, "isotropic_a_MHz": {"HSE06": -5.97, "DD-PBE0": -5.66, "r²SCAN": -6.8, "PBEsol": -4.3}, "core's_part_of_a_in_HSE06_MHz": 3.17, "axial_b_MHz": {"HSE06": -4.08, "DD-PBE0": -4.17, "r²SCAN": -4.66, "PBEsol": -4.69}, "principal_values_in_HSE06_MHz": [-14.1, -1.91, -1.87], "axis_of_b_in_HSE06": "0.45 0.87 0.21", "quadrupole_coupling_eQVzz/h_MHz": {"HSE06": -0.86, "DD-PBE0": -0.83, "r²SCAN": -0.72, "PBEsol": -0.68}, "η_in_HSE06": 0.44}, {"nucleus": "⁹¹Zr", "count": 1, "place_Å": "-1.27 3.18 -2.62", "from_the_nearest_atom_with_the_most_spin_Å": 2.26, "neighbours": "7 O at 2.06 to 2.26 Å", "spin_on_each_atom": {"HSE06": -0.007, "DD-PBE0": -0.006, "r²SCAN": -0.006, "PBEsol": -0.004}, "spin_in_its_sphere_in_HSE06": {"s": -0.001, "p": -0.001, "d": -0.005}, "isotropic_a_MHz": {"HSE06": 8.31, "DD-PBE0": 7.35, "r²SCAN": 7.26, "PBEsol": 6.52}, "axial_b_MHz": {"HSE06": 0.44, "DD-PBE0": 0.4, "r²SCAN": 0.41, "PBEsol": 0.31}, "principal_values_in_HSE06_MHz": [9.18, 7.96, 7.78], "axis_of_b_in_HSE06": "0.51 -0.40 0.76", "quadrupole_coupling_eQVzz/h_MHz": {"HSE06": -19.4, "DD-PBE0": -19.4, "r²SCAN": -19.0, "PBEsol": -19.1}, "η_in_HSE06": 0.68}, {"nucleus": "⁹¹Zr", "count": 1, "place_Å": "1.30 3.65 -0.35", "from_the_nearest_atom_with_the_most_spin_Å": 2.18, "neighbours": "7 O at 2.04 to 2.36 Å and 1 Cl at 2.92 Å", "spin_on_each_atom": {"HSE06": -0.013, "DD-PBE0": -0.013, "r²SCAN": -0.012, "PBEsol": -0.01}, "spin_in_its_sphere_in_HSE06": {"s": -0.002, "p": -0.001, "d": -0.009}, "isotropic_a_MHz": {"HSE06": 7.79, "DD-PBE0": 7.33, "r²SCAN": 6.33, "PBEsol": 4.56}, "axial_b_MHz": {"HSE06": 0.48, "DD-PBE0": 0.46, "r²SCAN": 0.49, "PBEsol": 0.37}, "principal_values_in_HSE06_MHz": [8.76, 7.56, 7.05], "axis_of_b_in_HSE06": "0.67 0.74 0.10", "quadrupole_coupling_eQVzz/h_MHz": {"HSE06": 25.6, "DD-PBE0": 25.4, "r²SCAN": 25.0, "PBEsol": 23.9}, "η_in_HSE06": 0.62}], "agreement_between_methods": {"about": "Each is against HSE06. The overlap is 1 − Σ|s − s′|/Σ(|s| + |s′|) over all atoms, and is 1 where their spins are the same. The counts and the mean are over the shells above that have a principal value of 5 MHz or more in HSE06, and the mean is of the changes' sizes, in the principal value whose axis lies nearest to that of HSE06's largest. DD-PBE0 has nearly HSE06's share of exact exchange in this host, so their agreement is little test.", "DD-PBE0": {"overlap_of_the_atoms'_spins": 0.98, "shells_with_the_same_sign_of_a": "8 of 8", "same_strongest_shell": true, "mean_change_in_the_largest_principal_value_percent": 4}, "r²SCAN": {"overlap_of_the_atoms'_spins": 0.96, "shells_with_the_same_sign_of_a": "8 of 8", "same_strongest_shell": true, "mean_change_in_the_largest_principal_value_percent": 17}, "PBEsol": {"overlap_of_the_atoms'_spins": 0.88, "shells_with_the_same_sign_of_a": "8 of 8", "same_strongest_shell": true, "mean_change_in_the_largest_principal_value_percent": 25}}, "host_crystal": {"space_group": "P2_1/c", "primitive_cell_Å": ["5.1534 0.0000 -0.0098", "0.0000 5.2249 0.0000", "-0.8617 0.0000 5.2606"], "supercell_matrix": [[-1, -2, -1], [1, -2, 1], [-2, 1, 1]], "nearest_image_Å": 12.5}, "run_times": ["a rough start in PBEsol or PBEsol+U, an HSE06 relaxation, and the couplings in HSE06 and then in the three other methods, in VASP (145 atoms): 7,786 s on 16 vCPUs (AMD EPYC)."]}